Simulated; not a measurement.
{"formula": "RbHgF3", "space_group": "Pm-3m", "property": "barrier to an ion's migration", "of": {"ion": "F", "charge": -1, "mechanism": "vacancy", "path": "the easiest"}, "method": {"name": "HSE06 in a supercell, on paths from nudged elastic bands in the learned potential PET-MAD", "program": "The DFT code, with UPET 0.3.1 and ASE 3.30 for the paths", "known_error": "In our tests on 21 barriers of charged defects in insulators, nearly all of them vacancies, HSE06 missed the measured one by 0.16 eV on average and was too low in 17, where r²SCAN missed by 0.13 eV."}, "notes": ["The barrier is the least energy, above the lowest form of one isolated vacancy, at which the hops that were found join into an endless path. The energy to make the vacancy, its binding to other defects, and zero-point motion are left out.", "The potential's own figures and the size corrections come from structures that the learned potential PET-MAD relaxed and DFT didn't. The potential was trained on r²SCAN, and has no notion of charge.", "Each energy has its own size correction, for the strain between the defect and its periodic copies, which the potential finds in a cell of 320 atoms.", "HSE06 samples the supercell's whole zone with one special k-point.", "The search follows a limited number of forms and hops, and can miss a lower path.", "Fixed settings of the search for hops, unless a run says otherwise: BFGS relaxes the defect's forms to 0.015 eV/Å or for 150 steps, whichever comes first. Each hop is first relaxed halfway along, in up to 5 of the roomiest ways past the atoms in between. Only hops that may bear on a barrier, and a few more, get a band, by one of those ways. Another way gets one only if its middle lies below that band's top, so a lower way can be missed. A band starts with 5 to 9 images between its ends, and has springs of 1 eV/Å² and the improved tangent. FIRE moves it to 0.3 eV/Å or for 25 steps, and then, with its top image climbing and looser limits for the others, to 0.04 eV/Å or for 80 steps. A band that passes a resting place is split there. A top image that hasn't settled is then moved on its own, by BFGS. A hop is given up if its ends relax to other places, if over 0.12 eV/Å is left on its top image, or if an atom jumps over 2.2 Å between images. In a larger cell BFGS relaxes each form and saddle to 0.01 eV/Å or for 110 steps, with a saddle kept from moving along its unstable mode, or along its band if none is found. It counts as lost there if its fastest atom's distance to one of its 4 nearest neighbours changes by over 0.3 Å. Any band still running 120 minutes into the search is stopped, and so is any relaxation at 180 minutes.", "Fixed settings of the denser bands in PET-MAD: up to 12 hops that still have no saddle, and may decide the easiest path or the barrier that was asked for, get such bands from two starts, and keep the lower. Those have 7 to 35 images between their ends, whatever number the run has set, and springs of 5 eV/Å². FIRE moves them whole for up to 250 steps, and only then do their top images climb, by BFGS. They are given up 220 minutes into the search, and in this potential the search's other two limits on time are 180 minutes longer than usual.", "Fixed settings of DFT's correction of a hop: it takes up to 10 quasi-Newton steps, which start from the potential's force constants and move no atom over 0.2 Å. They end once the next is predicted to change the energy by under 0.02 eV, or 0.06 after the last that is allowed, and that change is added. A saddle whose first forces reach 0.15 eV/Å (rms) is also tested by a step off it, if any step is left. HSE06 takes its own such steps after the semilocal functional's, from that one's geometry and force constants wherever it has settled the cell.", "The values leave out spin–orbit coupling.", "The remaining notes are on the crystal's structure and ground state.", "A real form can lie above another if it is made at high pressure or temperature. DFT can also misrank two forms, as r²SCAN puts rutile above anatase, and hcp Co above bcc.", "The gap of a halide in r²SCAN is typically 25 to 35% too narrow, by our tests.", "With spin–orbit coupling a gap in r²SCAN is usually too narrow, so it needn't be nearer the real one than the gap without."], "caution": "Some of these results are doubtful; see the notes after them.", "values": {"barrier_eV": 0.17, "path_crosses_the_crystal": "in all three directions", "hops_calculated_in_DFT": [{"between": "two F sites", "length_Å": 3.21, "direction": "along ⟨110⟩", "saddle_above_the_lowest_form_eV": 0.17}], "neighbours_of_the_moving_ion": {"at_the_limiting_saddle": "1 Hg at 2.09 Å and 2 Rb at 2.76 Å", "nearest_other_atom_there": "F at 3.19 Å", "nearest_Hg_there_had_they_not_moved": "2.07 Å", "nearest_Hg_when_it_is_on_its_lattice_site": "2 at 2.27 Å"}, "size_correction_in_the_barrier_eV": 0.03, "by_the_learned_potential_alone": {"barrier_eV": 0.17, "energies_along_the_limiting_hop_without_size_correction_eV": [0.01, 0.02, 0.08, 0.14, 0.05, 0.04, 0.0], "limiting_hop_bows_by_Å": 0.5}}, "structure": {"cell": {"a": 4.539}, "sites": [["Rb", "1a", 0, 0, 0], ["Hg", "1b", 0.5, 0.5, 0.5], ["F", "3c", 0, 0.5, 0.5]], "relaxed_in": "r²SCAN", "starting_structure": "a measured one from the Crystallography Open Database"}, "ground_state": {"method": "r²SCAN", "program": "dft", "energy_above_hull_meV_per_atom": 11, "magnetic_order": "none"}, "notes_on_the_results": {"notes": ["The supercell has 80 atoms and repeats every 12.8 Å, with the crystal's lattice held. The vacancy is made by removing F⁻, against a uniform background charge, so no polaron goes with it. The lattice is r²SCAN's, and HSE06's own could give another barrier. The potential has no notion of charge, so its own energies may be those of another charge.", "In PET-MAD the perfect supercell is slightly unstable: relaxed from small random shifts, its atoms end up to 0.37 Å from their sites, and its energy falls by 7.1 meV per atom, or 0.57 eV in all. The hops are those of the distorted supercell, with one of each kind standing for the rest.", "For comparison, r²SCAN by the DFT code puts the limiting saddle 0.20 eV above the same form of the vacancy, with the same correction for the cell's size, where HSE06 has 0.17. r²SCAN's forces were already small for the vacancy, which it left as the potential had relaxed it.", "On the vacancy as the potential had relaxed it, HSE06 found forces of 0.05 eV/Å (rms), and took 1 step, which moved atoms by up to 0.07 Å. On the saddle as r²SCAN had relaxed it, HSE06 found forces of 0.03 eV/Å (rms), and took 1 step, which moved atoms by up to 0.07 Å.", "Of 3 candidate hops, the potential has a finished band for 2. With no correction for the cell's size, it has the limiting hop's top at 0.14 eV. The lowest hop that this calculation left to the potential is one of 4.54 Å along ⟨100⟩, with its top at 0.37 eV. Those with no finished band include one of 4.54 Å along ⟨100⟩, whose roughly relaxed middle lies at 1.11 eV.", "In the supercell the potential has 0.14 eV for the saddle that limits its own easiest path, and on the same structures, with no atom moved, a second potential, PET-OMat, has 0.16 eV.", "The remaining notes are on the crystal's structure and ground state.", "The crystal lies 11 meV per atom above another structure of this formula, one built by analogy with a form of KCdF₃, in space group Pnma."]}, "run_times": {"this_property": ["HSE06 single point, 5 runs: from 5 s (5 atoms, 54 k-points) to 75 s (79 atoms, 1 k-point, charged cell) on 16 vCPUs (AMD EPYC), summing to 4.6 min.", "The learned potential PET-MAD, relaxations and nudged elastic bands for a vacancy's hops, then single points of the smaller cell in PET-OMat (79 atoms, at least 2 paths, minima and saddles relaxed again with 319 atoms): 7.7 min on 16 vCPUs (AMD EPYC).", "The learned potential PET-MAD, finite-difference Hessian to precondition DFT's steps, 2 runs (79 atoms): 1.7 min each on 4 vCPUs (AMD EPYC).", "r²SCAN single point, 3 runs (79 atoms, 1 k-point, charged cell): 31 to 33 s each on 4 vCPUs (AMD EPYC), summing to 96 s.", "Together these used 3.6 vCPU-hours."]}}